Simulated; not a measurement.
{"formula": "Tl2CuF8", "space_group": "C2/m", "property": "relaxed structure and formation energy", "method": {"name": "r²SCAN", "program": "our DFT code", "known_error": "On oxides and halides in our tests, it missed measured formation enthalpies by 0.07 eV per atom and volumes by 1% on average. Its competing phases and elements may have used any of our builds. Put on one zero, their energies agreed within 0.13 meV per atom in nine of ten, but about one magnetic run in fifty ended in another state."}, "notes": ["A learned potential took the relaxation's first steps, and DFT finished it. No distortion of lower symmetry was looked for, except any that an order of spins or orbitals brings, so the crystal may be unstable against one.", "The values with spin–orbit coupling rest on a further run, with no atom moved and the spins started along c. All the others leave it out. In our tests on six compounds, our DFT code and VASP differed by 0.01 eV per atom on average in the coupling's effect on the formation energy.", "The hull is built from a list of measured and predicted phases of these elements, in the same method. Most of those were relaxed by a learned potential and then loosely by DFT, which in a few left the potential's cell as it was.", "In our tests the cohesive energies of 22 transition metals missed by 0.4 eV per atom on average, and a compound carries its elements' errors in proportion.", "Without spin–orbit coupling, which lowers free atoms of Tl, Pb, Bi and Po, the cohesive energy is too high.", "A label such as F1 counts that element's sites, in the structure's order.", "The formation energy is relative to hcp Tl, fcc Cu and F₂ molecules.", "Our list of phases has no other structure of this formula, so none was compared.", "Its gap is called direct or indirect in the zone of the magnetic cell, which is twice as large as the crystal's primitive cell and folds its bands.", "r²SCAN can choose the wrong magnetic order, or give one to a crystal that really has none."], "caution": "Some of these results are doubtful; see the notes after them.", "structure": {"cell": {"a": 9.142, "b": 6.893, "c": 4.754, "beta": 105.73}, "sites": [["Tl", "4i", 0.324, 0, 0.6008], ["Cu", "2a", 0, 0, 0], ["F", "4i", 0.1236, 0, 0.7508], ["F", "4i", 0.426, 0, 0.22], ["F", "8j", 0.1509, 0.1946, 0.2621]], "relaxed_in": "r²SCAN", "before_relaxation": {"source": "a calculated one from the Alexandria database", "space_group": "C2/m", "cell": {"a": 9.228, "b": 7.014, "c": 4.911, "beta": 106.01}, "sites": [["Tl", "4i", 0.3233, 0, 0.5952], ["Cu", "2a", 0, 0, 0], ["F", "4i", 0.1284, 0, 0.76], ["F", "4i", 0.4273, 0, 0.2249], ["F", "8j", 0.1475, 0.1925, 0.2643]]}}, "values": {"formation_energy_eV_per_atom": -1.938, "energy_above_hull_meV_per_atom": 20, "cohesive_energy_eV_per_atom": 3.31, "band_gap_eV": 0.16, "gap_is_direct": false, "least_direct_gap_eV": 0.45, "density_g_per_cm3": 7.19, "volume_Å3_per_atom": 13.11, "magnetic_order": "antiferromagnetic", "kind_of_order_is_decided_in_this_method": true, "net_moment_μB_per_formula_unit": 0.0, "formation_energy_with_spin_orbit_eV_per_atom": -1.913, "band_gap_with_spin_orbit_eV": 0.17, "dimensions_of_bonding": 3, "is_polar": false, "nearest_neighbours_Å": {"Cu–F": 1.85, "Tl–F": 2.14}, "neighbours": {"Tl": "8 F (7 at 2.14 to 2.35 and 1 at 2.84 Å)", "Cu": "6 F (2 at 1.85 and 4 at 2.08 Å, the nearest two 180° apart) [CuF₆ octahedron, uneven bonds, angles 80 to 100°]", "F1": "1 Cu at 1.85 Å and 1 Tl at 2.14 Å (Cu–F–Tl 161°)", "F2": "3 Tl (1 at 2.21, 1 at 2.25 and 1 at 2.84 Å, the nearest two 107° apart)", "F3": "1 Cu at 2.08 Å and 2 Tl at 2.20 and 2.35 Å"}, "shortest_distances_of_other_pairs_Å": {"Tl–Cu": 3.51, "Tl–Tl": 3.6}, "lowest_mixture_of_other_formulas": [{"formula": "TlF3", "space_group": "Pnma", "share_of_atoms": 0.727, "formation_energy_eV_per_atom": -2.006, "structure_is_from": "the Materials Project"}, {"formula": "CuF2", "space_group": "P2_1/c", "share_of_atoms": 0.273, "formation_energy_eV_per_atom": -1.833, "structure_is_from": "the Materials Project"}], "energy_above_that_mixture_meV_per_atom": 20}, "notes_on_the_results": {"notes": ["Through its 8 F, Tl shares edges with 4 Tl and 1 Cu, and corners with 2 Tl and 3 Cu. Through its 6 F, Cu shares edges with 2 Tl, and corners with 6 Tl.", "The relaxed crystal is itself among the listed phases, one from Alexandria.", "Spin–orbit coupling changes the gap by at most a third, and on average narrows the direct gaps by under a third of the least one, so the bands are taken not to be inverted by it.", "Without a U, the gap in r²SCAN of a compound with moments on an open d shell can be several times too narrow."]}, "run_times": {"relaxation_and_ground_state": ["The learned potential PET-MAD, first guess at the structure, which DFT may not use (11 atoms): 9 s on 4 vCPUs (AMD EPYC).", "Our DFT code, r²SCAN single point, 5 runs (11 atoms): from 9 s (60 k-points, spin-polarised) to 17 s (144 k-points, spin-polarised, light settings) on 4 vCPUs, summing to 68 s.", "Our DFT code, r²SCAN single point, 8 runs (spin-polarised): from 4 s (22 atoms, 72 k-points, light settings) to 15 s (11 atoms, 288 k-points) on 16 vCPUs, summing to 67 s.", "Our DFT code, r²SCAN relaxation (11 atoms, 288 k-points, spin-polarised, 8 steps): 18 s on 16 vCPUs (AMD EPYC).", "Our DFT code, r²SCAN single point with band energies, 3 runs (22 atoms, spin-polarised): from 6 s (45 k-points, bands at 12 k-points) to 23 s (144 k-points, bands at 114 k-points) on 16 vCPUs (AMD EPYC), summing to 39 s.", "Our DFT code, r²SCAN+SOC single point with band energies, 2 runs (22 atoms, 45 k-points): 30 s (with a search for the band edges over many further k-points) and 54 s (bands at 12 k-points) on 16 vCPUs.", "Together these used 61 vCPU-minutes."]}}